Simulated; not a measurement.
{"material": "amorphous Al₅₁Si₂₇Hf₁₁Ta₁₁ oxide", "family": "amorphous high-κ oxides", "design": {"base": "Al", "second": "Ta", "second_percent": 11, "third": "Hf", "third_percent": 11, "fourth": "Si", "fourth_percent": 27, "nitrogen": 0}, "nominal_atomic_percent": {"Al": 18.21, "Hf": 3.93, "O": 64.29, "Si": 9.64, "Ta": 3.93}, "method": "One cell of this glass, which learned potentials quenched from the melt and DFT then relaxed. One cell's values scatter about the glass's. Springs kept the hot anions from pairing. So fast a quench leaves more disorder than a real glass has, and the composition may really crystallise or unmix. VASP then calculated the cells in r²SCAN+rVV10 at one k-point, without spin. A cell counts as relaxed if no force is over 0.15 eV/Å. A learned potential proposes how the ions follow a strain or a field, and directions in which it slides are pinned. That can leave one cell's modulus a fifth too high. The moduli are Voigt's averages, an upper bound. Neighbours are counted within 1.32 times the cation's usual distance to its three nearest anions, and their means are over the cations. The mean bond length averages each kind of bond's median. The formation energy is from the elements' crystals and molecules, whose runs had their own cutoff and k-meshes, with no correction. The electrons' responses are plain r²SCAN's. The spectrum is of independent electrons on a finer mesh, with the empty bands raised by HSE06's shift. Tauc's line is fitted where α is 30,000 to 200,000 per cm, and no gap is given where it ends well below the cells' lowest transitions. The index is at 633 nm, from ε∞ in a finite field, with that spectrum's dispersion.", "check_against_measurements": {"summary": "Against measurements on dense films and bulk glasses of oxides and oxynitrides, this method's mean error, and its root-mean-square error in a change, were: density 1% low and 5% (45 cases); Young's modulus 18% low and 21% (29 cases); index 1% high and 3% (34 cases); dielectric constant κ 3% low and 37% (76 cases); Tauc gap 13% low and 23% (31 cases, and 1 with no value). Over amorphous materials of all sorts, they were 1% high and 2% for 50 bond lengths, and 1% high and 13% for 53 coordination numbers. No formation energy or thermal conductivity was compared.", "properties": {"density": {"bar": "met", "least_change_taken_as_resolved": "12%"}, "Young's modulus": {"bar": "missed, with an error in a change of 21% (23% among films), against a bar of 11% and 64% for predicting no change", "least_change_taken_as_resolved": "26%"}, "refractive index": {"bar": "missed, with an error in a change of 4.1% among films, against a bar of 3.5% and 19% for predicting no change", "least_change_taken_as_resolved": "7%"}, "dielectric constant κ": {"bar": "missed, with an error in a change of 37% (45% among films), against a bar of 15% and 90% for predicting no change", "least_change_taken_as_resolved": "57%"}, "Tauc gap": {"bar": "missed, with an error in a change of 23%, against a bar of 9% and 39% for predicting no change", "least_change_taken_as_resolved": "26%"}, "mean bond length": {"bar": "missed, with an error in a change of 2.7% among films, against a bar of 2% and 22% for predicting no change", "least_change_taken_as_resolved": "4%"}, "mean coordination number": {"bar": "missed, with an error in a change of 13% (15% among films), against a bar of 10% and 69% for predicting no change", "least_change_taken_as_resolved": "17%"}}}, "atoms_in_the_cell": {"Al": 18, "Hf": 4, "O": 63, "Si": 9, "Ta": 4}, "density_g_per_cm3": 4.331, "youngs_modulus_gpa": 97.828, "mean_coordination": 4.571, "mean_bond_length_angstrom": 1.814, "formation_energy_ev_per_atom": -3.154, "bulk_modulus_gpa": 81.107, "shear_modulus_gpa": 37.656, "failures": [], "structure_from_the_learned_potential": {"cubic_cell_side_angstrom": 10.708, "positions_angstrom": {"Al": [[0.304, 7.9, 9.209], [4.278, 1.348, 6.4], [5.896, 4.456, 2.071], [1.416, 3.127, 2.28], [0.446, 0.902, 5.726], [6.002, 9.597, 7.792], [0.814, 3.552, 5.401], [9.569, 2.305, 3.395], [3.881, 1.306, 1.054], [10.3, 5.274, 9.537], [6.382, 4.881, 7.764], [3.575, 0.291, 9.223], [3.81, 7.666, 3.909], [2.063, 5.586, 2.97], [2.19, 5.113, 10.368], [3.163, 9.156, 1.595], [4.348, 2.204, 3.359], [6.01, 9.297, 10.578]], "Hf": [[6.043, 10.18, 3.279], [3.859, 4.267, 5.3], [8.793, 8.558, 5.431], [1.776, 2.835, 8.278]], "O": [[3.176, 10.523, 0.479], [1.796, 4.017, 3.883], [10.379, 8.739, 4.317], [10.134, 3.653, 2.374], [6.79, 9.54, 1.498], [0.84, 3.975, 9.637], [1.901, 4.675, 1.423], [7.625, 4.338, 6.529], [0.28, 2.04, 4.404], [5.067, 3.748, 0.732], [4.648, 8.367, 0.524], [9.39, 7.283, 9.328], [5.163, 1.026, 2.279], [2.846, 9.606, 8.323], [0.581, 9.389, 10.065], [5.83, 3.66, 8.843], [7.447, 7.172, 0.419], [7.909, 1.568, 7.108], [3.567, 2.018, 4.901], [8.729, 6.743, 6.05], [1.764, 10.538, 5.921], [1.341, 1.114, 9.35], [7.564, 4.044, 1.98], [9.634, 10.67, 5.823], [7.187, 8.806, 9.349], [5.156, 7.745, 5.007], [8.813, 6.204, 2.567], [1.039, 6.421, 9.771], [3.249, 3.932, 9.393], [3.21, 7.31, 6.746], [9.358, 5.046, 0.252], [5.275, 10.301, 9.321], [0.804, 1.465, 1.88], [9.81, 0.565, 0.119], [5.337, 2.941, 6.272], [4.259, 9.333, 3.076], [9.727, 5.021, 7.934], [10.161, 4.621, 5.41], [1.387, 9.364, 2.345], [9.745, 0.093, 8.375], [5.6, 7.944, 7.567], [5.164, 3.742, 3.587], [2.28, 4.001, 6.489], [8.29, 2.916, 4.375], [4.304, 1.781, 10.161], [0.521, 8.281, 7.461], [5.142, 10.594, 6.61], [6.451, 1.006, 4.565], [3.439, 5.887, 4.134], [7.117, 6.117, 8.703], [5.512, 6.2, 1.984], [7.556, 8.7, 3.823], [0.476, 2.279, 6.825], [5.087, 5.515, 6.578], [7.73, 9.642, 6.95], [3.062, 2.352, 2.163], [9.185, 0.644, 2.854], [3.164, 7.333, 2.119], [3.346, 1.546, 7.851], [2.263, 8.326, 4.608], [0.8, 6.747, 3.089], [9.55, 8.812, 1.615], [3.686, 6.054, 10.576]], "Si": [[0.999, 8.241, 3.57], [0.089, 0.144, 9.592], [8.994, 4.722, 1.752], [4.371, 6.831, 1.03], [7.798, 7.289, 9.506], [4.803, 7.162, 6.477], [9.122, 5.184, 6.482], [4.703, 3.385, 9.925], [8.744, 0.198, 7.16]], "Ta": [[10.488, 10.655, 1.744], [8.096, 7.85, 2.036], [2.133, 8.899, 6.798], [7.089, 2.443, 5.651]]}}, "structure_relaxed_by_dft": {"cubic_cell_side_angstrom": 10.687, "positions_angstrom": {"Al": [[0.301, 7.902, 9.203], [4.283, 1.339, 6.386], [5.899, 4.44, 2.073], [1.419, 3.116, 2.278], [0.446, 0.903, 5.698], [5.994, 9.574, 7.791], [0.813, 3.551, 5.383], [9.553, 2.283, 3.363], [3.878, 1.293, 1.056], [10.281, 5.28, 9.515], [6.364, 4.871, 7.737], [3.55, 0.291, 9.213], [3.806, 7.651, 3.902], [2.078, 5.584, 2.949], [2.192, 5.101, 10.34], [3.153, 9.133, 1.588], [4.346, 2.186, 3.359], [5.997, 9.288, 10.57]], "Hf": [[6.03, 10.143, 3.307], [3.845, 4.252, 5.283], [8.781, 8.565, 5.432], [1.781, 2.839, 8.251]], "O": [[3.163, 10.498, 0.475], [1.809, 4.014, 3.875], [10.352, 8.75, 4.288], [10.132, 3.643, 2.366], [6.764, 9.514, 1.514], [0.844, 3.98, 9.608], [1.911, 4.662, 1.414], [7.609, 4.352, 6.496], [0.287, 2.045, 4.38], [5.07, 3.743, 0.732], [4.635, 8.353, 0.533], [9.373, 7.265, 9.322], [5.152, 1.001, 2.287], [2.813, 9.589, 8.315], [0.562, 9.39, 10.083], [5.834, 3.643, 8.821], [7.407, 7.149, 0.417], [7.89, 1.581, 7.096], [3.558, 2.012, 4.897], [8.714, 6.748, 6.044], [1.76, 10.518, 5.897], [1.351, 1.122, 9.339], [7.562, 4.012, 1.973], [9.606, 10.659, 5.801], [7.174, 8.799, 9.333], [5.149, 7.734, 5.003], [8.795, 6.183, 2.569], [1.047, 6.424, 9.755], [3.254, 3.928, 9.363], [3.193, 7.285, 6.746], [9.35, 5.04, 0.252], [5.25, 10.275, 9.304], [0.804, 1.453, 1.878], [9.774, 0.607, 0.115], [5.32, 2.939, 6.266], [4.243, 9.297, 3.072], [9.704, 5.015, 7.917], [10.146, 4.628, 5.387], [1.391, 9.327, 2.331], [9.739, 0.096, 8.349], [5.585, 7.923, 7.57], [5.173, 3.724, 3.586], [2.267, 3.999, 6.477], [8.293, 2.903, 4.356], [4.291, 1.777, 10.143], [0.487, 8.281, 7.447], [5.129, 10.549, 6.591], [6.443, 1.0, 4.572], [3.443, 5.879, 4.128], [7.101, 6.1, 8.682], [5.511, 6.184, 1.993], [7.542, 8.686, 3.832], [0.47, 2.277, 6.802], [5.073, 5.5, 6.563], [7.712, 9.63, 6.948], [3.065, 2.347, 2.163], [9.163, 0.619, 2.844], [3.151, 7.293, 2.113], [3.347, 1.542, 7.833], [2.256, 8.302, 4.604], [0.793, 6.723, 3.087], [9.522, 8.782, 1.593], [3.692, 6.044, 10.541]], "Si": [[0.991, 8.221, 3.561], [0.083, 0.169, 9.58], [8.987, 4.711, 1.752], [4.37, 6.812, 1.027], [7.776, 7.274, 9.492], [4.788, 7.147, 6.473], [9.109, 5.191, 6.461], [4.705, 3.373, 9.904], [8.725, 0.212, 7.146]], "Ta": [[10.471, 10.616, 1.72], [8.062, 7.829, 2.039], [2.115, 8.879, 6.78], [7.082, 2.467, 5.635]]}}, "run_times": ["melt and quench on the learned potential PET-MAD-S 1.6 (with VASP's single points, to correct its pressure), 6 runs (98 to 101 atoms): 2,833 to 6,405 s each on 4 vCPUs (AMD EPYC, Intel Xeon).", "r²SCAN+rVV10 relaxation in VASP, 6 runs (98 to 101 atoms): 330 to 981 s each on 16 vCPUs (AMD EPYC).", "r²SCAN response to a field in VASP, 4 runs (98 to 101 atoms): 1,371 to 2,541 s each on 16 vCPUs (AMD EPYC).", "r²SCAN+rVV10 force constants in VASP, 4 runs (98 to 101 atoms): 407 to 955 s each on 16 vCPUs (AMD EPYC).", "r²SCAN+rVV10 elastic constants in VASP, 6 runs (98 to 101 atoms): 738 to 1,047 s each on 16 vCPUs (AMD EPYC, Intel Xeon).", "HSE06 levels in VASP, 4 runs (98 to 101 atoms): 117 to 204 s each on 16 vCPUs (AMD EPYC, Intel Xeon).", "r²SCAN optical spectrum in VASP, 4 runs (98 to 101 atoms): 398 to 1,454 s each on 16 vCPUs (AMD EPYC, Intel Xeon)."]}